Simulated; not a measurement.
{"material": "amorphous Si₇₀Mg₃₀ oxynitride with 60% N", "nominal_atomic_percent": {"Mg": 13.0, "N": 34.0, "O": 22.67, "Si": 30.33}, "how_its_cells_were_made": "The learned potential PET-MAD-S 1.6 cooled 6 melts of about 100 atoms (starting temperature 3800 to 4200 K) at 84 to 93 K/ps, with its pressure corrected to DFT's, to 45% of their starting temperature, and then to 300 K in a few ps. VASP, in r²SCAN+rVV10 without spin, then relaxed each glass's atoms and volume at 0 K. Springs kept the hot anions from pairing. So fast a quench leaves more disorder than a real glass has, and the composition may really crystallise or unmix.", "cell": "Number 4 of 6. One cell's values scatter about the glass's.", "atoms_in_the_cell": {"Mg": 13, "N": 34, "O": 22, "Si": 30}, "structure": {"method": "A learned potential's quench, last relaxed in r²SCAN+rVV10 by our DFT code.", "cubic_cell_side_angstrom": 10.344, "positions_angstrom": {"Mg": [[9.37, 3.34, 0.39], [5.73, 3.62, 0.49], [7.61, 6.07, 0.36], [6.92, 6.35, 6.91], [1.21, 1.36, 1.99], [3.95, 9.68, 4.95], [4.36, 5.13, 8.13], [5.63, 7.59, 9.14], [0.56, 1.44, 5.32], [2.81, 0.49, 7.29], [1.59, 7.92, 5.41], [0.42, 7.9, 2.3], [2.6, 4.21, 1.81]], "N": [[3.88, 5.79, 1.07], [3.56, 8.55, 0.79], [9.48, 9.07, 8.63], [4.51, 0.95, 8.42], [5.37, 7.56, 2.65], [7.54, 3.08, 9.69], [8.21, 9.61, 5.91], [10.3, 3.46, 8.58], [9.83, 6.08, 8.84], [8.87, 7.17, 6.58], [0.1, 3.12, 2.19], [0.02, 4.89, 6.21], [6.96, 9.8, 2.61], [1.35, 7.2, 0.36], [5.45, 2.01, 1.86], [3.57, 7.03, 8.83], [0.02, 0.81, 7.13], [2.89, 2.22, 2.89], [7.86, 2.41, 2.64], [7.52, 0.82, 8.01], [1.32, 5.56, 2.92], [2.76, 7.88, 3.57], [3.24, 0.95, 0.56], [9.51, 5.4, 1.08], [1.99, 2.06, 8.77], [9.23, 8.88, 1.14], [7.25, 0.47, 0.44], [4.16, 5.24, 3.63], [8.11, 4.38, 6.97], [6.38, 5.47, 8.87], [8.84, 4.79, 3.74], [6.5, 4.99, 1.88], [1.7, 3.19, 5.2], [9.66, 1.14, 9.84]], "O": [[4.06, 10.09, 2.91], [6.86, 7.96, 0.26], [6.21, 8.28, 7.39], [1.08, 10.0, 0.67], [9.25, 2.61, 4.95], [4.36, 3.0, 5.2], [2.37, 9.51, 8.87], [2.32, 5.99, 5.41], [1.12, 7.65, 7.41], [10.31, 8.26, 4.42], [2.35, 4.57, 7.59], [2.76, 0.86, 5.31], [3.08, 8.84, 6.55], [5.69, 0.45, 6.2], [7.79, 7.6, 4.08], [5.73, 8.8, 4.91], [1.55, 4.6, 10.22], [10.3, 0.86, 3.47], [4.03, 3.42, 9.74], [5.93, 2.98, 7.5], [6.51, 4.11, 4.46], [5.15, 5.41, 6.27]], "Si": [[7.58, 9.21, 1.04], [8.89, 8.13, 5.2], [9.44, 2.23, 3.29], [3.62, 1.86, 9.48], [6.53, 9.37, 6.25], [6.99, 3.98, 8.28], [5.07, 5.89, 2.27], [7.9, 1.4, 9.57], [5.89, 1.35, 7.57], [1.64, 4.6, 6.01], [9.02, 4.2, 5.39], [2.62, 9.77, 0.13], [3.03, 6.97, 0.18], [9.61, 4.79, 7.72], [0.36, 5.92, 10.34], [4.02, 1.26, 2.09], [3.91, 8.47, 2.45], [2.62, 8.12, 7.96], [6.52, 8.44, 3.51], [6.84, 1.12, 2.01], [5.01, 4.48, 4.96], [1.66, 3.74, 8.83], [0.28, 1.74, 8.5], [7.35, 4.09, 3.07], [2.65, 6.15, 3.77], [9.92, 9.72, 10.23], [2.99, 2.36, 4.59], [8.9, 10.26, 7.37], [9.83, 7.55, 7.9], [10.19, 4.81, 2.59]]}}, "density": {"method": "The volume that VASP's r²SCAN+rVV10 gave after the learned potential's quench.", "known_error": "It was 4% from the measured density (root mean square) in 45 oxide glasses and dense films.", "g_per_cm3": 2.98}, "thermal_conductivity": {"method": "Calculated by the harmonic theory of Allen and Feldman, in r²SCAN+rVV10 without spin, by our plane-wave PAW DFT code. That relaxed the cell's atoms again at its volume, to 0.003 eV/Å, and found its force constants by perturbation theory, at 500 eV and Γ. They were interpolated to 4×4×4 wavevectors, with the long-ranged forces of the Born charges. A mode's diffusivity sums its couplings to the others by the heat flux, and we gave that sum's delta function a Gaussian's standard deviation of 1.6 meV, which is four spacings of the lower half of the modes. The modes have Bose–Einstein statistics, and the structure is frozen at every temperature. Anharmonicity, the long free paths of sound waves, any electrons' heat and a film's interfaces are left out.", "known_error": "It usually reads low, and it failed its check on films. For about 55 bulk oxide glasses at room temperature, it gave a median 0.8 of the measured value, and 0.65 to 1.1 for eight in ten. About a quarter of those were measured as diffusivities, which we multiplied by our own heat capacities. For 19 oxide and nitride films the median was 0.8 too, but that range was 0.5 to 1.6, and it predicted the changes between one laboratory's films no better than assuming none. In–Zn and In–Ga–Zn oxides read 0.45 to 0.75, and no oxide of Hf or Zr could be checked. Other temperatures are nearly unchecked, and the cold values can be much lower still, as Si₃N₄'s was at 100 K.", "cautions": ["Some of these results are doubtful; see the notes after them."], "at_300_k_w_per_m_k": 1.25, "along_x_y_and_z_at_300_k_w_per_m_k": [1.38, 1.13, 1.24], "by_temperature_w_per_m_k": {"100 K": 0.502, "150 K": 0.783, "200 K": 0.989, "250 K": 1.14, "300 K": 1.25, "400 K": 1.4, "500 K": 1.49, "600 K": 1.54}, "notes_on_the_results": {"cautions": ["In this cell, halving or doubling the Gaussian changes the value at 100 K by 12%."]}}, "dielectric_response": {"method": "Perturbation theory in r²SCAN+rVV10 by our DFT code, on a shifted 2×2×2 mesh, with the ions' part from the harmonic modes at Γ. One soft mode can dominate that part in a cell.", "known_error": "These weren't themselves checked against measurements. In 356 oxide cells both constants were a median 2% above those of a method in VASP, whose static constant erred by about 25% against measured oxides. That one was 1.6 to 1.8 times too high for five of nine films with much La or Zr, and only 0.4 to 0.6 of the four highest measured constants, those of Nb₂O₅, SrTa₂O₆, LaLuO₃ and a bismuth borate.", "electronic_dielectric_constant": 3.48, "static_dielectric_constant": 10.7, "mean_born_charges_e": {"Mg": 2.14, "N": -2.32, "O": -1.96, "Si": 3.14}}, "run_times": ["r²SCAN+rVV10 relaxation, perturbation theory with a field and Allen–Feldman sums in our DFT code (99 atoms): 388 s on 16 vCPUs (AMD EPYC)."]}